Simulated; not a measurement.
{"fragment": "HF", "formula": "HF", "face": "NiSi(111)", "about": "Part of a network of reactions for the thermal atomic layer deposition of NiSi on itself. The slab was cut from the crystal at rev-vdW-DF2's lattice (a = 5.156, b = 3.364, c = 5.600 Å), and is 8.2 Å thick, with its lowest 57% of atoms held and Ni and Si outermost. In rev-vdW-DF2 it had the lowest surface energy, by only 1 to 3%, of 39 endings of 9 low-index faces that aren't polar, each in its smallest cell, at chemical potentials midway between those of the film's equilibria with its two neighbouring solids. In rev-vdW-DF2's tests of this slab with Cl, CO and an adatom, a finer k-mesh than the energies' moved an energy of adsorption by up to 0.01 eV (0.8%), a wider cell (where the site was the same) by 0.009 eV (0.7%), and more held layers by 0.03 eV (2.3%), where the percentages are of those energies' mean size.", "method": "Plane-wave PAW DFT. rev-vdW-DF2 made the structures and vibrations, from starts that learned potentials proposed, and r²SCAN+rVV10, optB88-vdW and RPBE are single points on those structures. optB88-vdW is close kin to rev-vdW-DF2, so their agreement shows little, and RPBE has no dispersion, so it binds large fragments too weakly. A star marks what is adsorbed. Each fragment is alone in its cell on a clean face, where a film that grows is crowded and rough. Energies are electronic, with no zero-point energy unless they say so. The slab is Ni42Si48, with its lowest 51 atoms held, in a cell of 1.16 nm² by 25 Å, with a dipole correction. Its k-mesh is 2×2 shifted for structures and 3×3 shifted for energies, which are extrapolated from a Gaussian smearing of 0.2 eV. Each energy had a search for lower electronic states. rev-vdW-DF2's also tested for a magnet, and the other methods have spin only where it found one. Free molecules and solids were relaxed in rev-vdW-DF2 too, in cells and meshes of their own, and each method has one cutoff for them and the slab. Atoms count as bonded within 1.22 times the sum of their covalent radii plus 0.1 Å, and hollows of different stacking aren't told apart. Wavenumbers are with the slab held still, so by the reduced mass the stretch of a bond to one of its atoms is too low, by up to about half where that atom is much the lighter.", "search": "The learned potential PET-MAD relaxed 32 starts, which were made by docking it at random sites. It then tried 16 changes to the lowest. Another learned potential relaxed 48 more starts. DFT relaxed 5 of the proposed structures.", "known_errors": ["Against 9 binding energies of H, O and small molecules on Ru, Rh and Ir, derived from measurements, the mean absolute error was 0.33 eV (29% of the mean size) in rev-vdW-DF2, 0.49 (43%) in r²SCAN+rVV10, 0.33 (29%) in optB88-vdW and 0.29 (25%) in RPBE. In rev-vdW-DF2, all of them were too strong. RPBE's error is mostly that of NH₃ and two alkanes, which it binds too weakly or not at all. In rev-vdW-DF2, 7 differences between them of over 0.2 eV (0.61 on average) were 25% off, and 100% had the right sign. So rev-vdW-DF2 missed our pass mark (0.2 eV and 25%, with differences under 50% off and 85% right in sign). Trends between faces are barely tested. No measured case had a halogen, a precursor or a large ligand, or was on Mo or a compound.", "A random 75 early fragments were searched again, about three times as hard and from another seed. In rev-vdW-DF2 that found a state over 0.1 eV lower (3% of a mean formation energy) in 6 of them, by at most 0.8 eV. The larger ones among them had had about 50 to 65 starts on PET-MAD, where later ones have 112."], "adsorption_energy_eV": {"reaction": "HF(g) → HF*", "rev-vdW-DF2": -0.24, "r²SCAN+rVV10": -0.27, "optB88-vdW": -0.26, "RPBE": -0.06, "range": "0.21 eV, 101% of their mean size (0.03 eV without RPBE)", "signs": "agree"}, "desorption": {"about": "Whole, by detailed balance with an ideal gas, assuming that every collision sticks with no barrier, on 15 sites a nm². It may react sooner. The adsorbate's atoms vibrate harmonically on a rigid slab, with imaginary modes and those under 50 cm⁻¹ raised to that, which understates the entropy of what is loosely bound.", "°C": [200, 300, 400], "rev-vdW-DF2_zero_point_change_on_adsorbing_eV": 0.03, "free_energy_of_adsorption_at_10_Pa_eV": {"rev-vdW-DF2": [0.7, 0.88, 1.07], "r²SCAN+rVV10": [0.66, 0.85, 1.04], "optB88-vdW": [0.68, 0.86, 1.05], "RPBE": [0.87, 1.06, 1.24]}, "log10_rate_constant_per_s": {"rev-vdW-DF2": [11.7, 12.0, 12.2], "r²SCAN+rVV10": [11.3, 11.7, 11.9], "optB88-vdW": [11.5, 11.8, 12.0], "RPBE": [13.5, 13.5, 13.5], "range": [2.2, 1.8, 1.6], "range_without_RPBE": [0.4, 0.3, 0.3]}}, "in_rev-vdW-DF2": {"bonded": "no bond to the slab", "bonds_to_the_slab_Å": "none, and the nearest contact is 2.61 Å", "own_bonds_Å": {"F1–H2": 0.95}, "bader_charge_e": -0.08, "bader_charges_e": {"F1": -0.73, "H2": 0.64}, "work_function_eV": {"clean": 4.92, "with_it": 5.27}, "largest_move_of_a_slab_atom_Å": 0.03, "wavenumbers_cm-1": "33 46 93 344 372 3525", "poses_and_their_eV_above_it_on_the_structures_mesh": [["no bond to the slab", 0.0], ["no bond to the slab", 0.03], ["no bond to the slab", 0.05]], "structure_Å": "F1 0.00 0.00 2.32; H2 -0.69 0.02 1.67"}, "run_times": ["a search for a fragment's poses with the learned potential PET-MAD (92 atoms): 245 s on 16 vCPUs (AMD EPYC).", "relaxations with a learned potential, and not DFT (92 atoms): 14 s on one shared H100.", "rev-vdW-DF2 relaxation of a slab, 6 runs (90 to 92 atoms): 40 to 203 s each on 16 vCPUs (AMD EPYC).", "rev-vdW-DF2 single point on a slab, with a search for lower electronic states, 3 runs (90 to 92 atoms): 27 to 436 s each on 16 vCPUs (AMD EPYC).", "r²SCAN+rVV10 single point on a slab, with a search for lower electronic states, 2 runs (90 to 92 atoms): 126 to 197 s each on 16 vCPUs (AMD EPYC).", "optB88-vdW single point on a slab, with a search for lower electronic states, 2 runs (90 to 92 atoms): 44 to 61 s each on 16 vCPUs (AMD EPYC).", "RPBE single point on a slab, with a search for lower electronic states, 2 runs (90 to 92 atoms): 29 to 68 s each on 16 vCPUs (AMD EPYC).", "rev-vdW-DF2 force constants of an adsorbate by finite differences in the DFT code (92 atoms): 298 s on 16 vCPUs (AMD EPYC)."]}